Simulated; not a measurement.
{"formula": "RhIn2Sn", "space_group": "Cmcm", "property": "orbital make-up of the electronic states", "method": {"name": "r²SCAN, with Löwdin's projections of the states", "program": "our DFT code", "known_error": "In our tests on 61 crystals, our DFT code and VASP agreed within 0.05 eV on a centre and 1 point on a share nine times in ten, but another choice of orbitals often changes a share by 10 to 60% of itself, and typically moves a centre by 0.1 eV, or by 0.3 for an early metal's d and 0.7 for a metal's p."}, "notes": ["Our DFT code projects the states on free atoms' orbitals, made orthogonal by Löwdin's method, and our own script averages over energy, so counts and shares are approximate.", "A shell's centre is the mean energy of the middle 80% of its filled states, over all its element's atoms, and its marks are the means around their 10% and 90% points. Its count includes its share of the bonds, so a formally empty shell has one too.", "Energies are from the Fermi level, and states are counted down to −12 eV, or −17 for In 5s, In 5p, Sn 5s and Sn 5p. A shell may have gaps between its marks, so its centre is a mean and needn't be a level. Weight in a distant band can pull a mark far out, and the centre too.", "Densities of states are of both spins, and are converged to about 5%, except beside narrow peaks and in dips. Those at the Fermi level are averaged over about 0.1 eV, so beside a steep edge they take in its tail.", "The rest of the states lies in shells that aren't named, such as most elements' outer s, or in no orbital, as between the atoms. Most metals' empty p shells aren't projected on, so their neighbours' counts and shares take in part of that weight.", "These states are calculated without spin–orbit coupling, which would split In 5p and Sn 5p.", "The remaining notes are on the crystal's structure and ground state.", "r²SCAN puts grey tin, the reference for Sn, about 0.1 eV per atom too far below white tin, the metal (against the real difference in Mehl et al., arXiv:2010.07168). So a metal's formation energy can be about 0.1 eV too high for each Sn atom, as our fit to measured intermetallics also finds, with a wide scatter. That changes its energy above the hull only where elemental Sn is a competing phase."], "structure": {"cell": {"a": 3.959, "b": 9.483, "c": 8.964}, "sites": [["Rh", "4c", 0, 0.2215, 0.25], ["In", "8f", 0, 0.3579, 0.5483], ["Sn", "4c", 0, 0.9293, 0.25]], "relaxed_in": "r²SCAN", "starting_structure": "a calculated one from the Alexandria database"}, "values": {"filled_shells": {"Rh 4d": {"electrons_per_atom": 8.5, "centre_eV": -2.6, "lower_mark_eV": -4.4, "upper_mark_eV": -1.2}, "In 5s": {"electrons_per_atom": 1.1, "centre_eV": -5.8, "lower_mark_eV": -9.3, "upper_mark_eV": -1.9}, "In 5p": {"electrons_per_atom": 2.0, "centre_eV": -3.8, "lower_mark_eV": -8.7, "upper_mark_eV": -0.6}, "Sn 5s": {"electrons_per_atom": 1.5, "centre_eV": -7.09, "lower_mark_eV": -9.8, "upper_mark_eV": -1.9}, "Sn 5p": {"electrons_per_atom": 2.2, "centre_eV": -3.63, "lower_mark_eV": -7.4, "upper_mark_eV": -0.9}}, "states_at_the_fermi_level_per_eV_per_atom": 0.33, "mean_states_per_eV_per_atom_in_ranges_from_the_fermi_level": {"−1.5 to 0 eV": 0.48, "−0.3 to 0 eV": 0.39, "0 to 0.3 eV": 0.31, "0 to 1.5 eV": 0.42}, "shares_at_the_fermi_level_percent": {"In 5p": 38, "Rh 4d": 24, "Sn 5p": 18, "In 5s": 8, "Sn 5s": 7, "the rest": 6}, "states_at_the_fermi_level_per_eV_per_atom_of_its_element": {"Rh 4d": 0.32, "In 5s": 0.056, "In 5p": 0.25, "Sn 5s": 0.096, "Sn 5p": 0.23}}, "ground_state": {"method": "r²SCAN", "program": "our DFT code", "energy_above_hull_meV_per_atom": 118, "magnetic_order": "none"}, "notes_on_the_results": {"notes": ["Within 1.5 eV of the Fermi level the density of states, per eV and atom and averaged over about 0.1 eV, is highest (0.77) at the lower end of that range. Within 1.5 eV of the Fermi level it is lowest (0.31) at +0.20 eV."]}, "run_times": {"this_property": ["Our DFT code, r²SCAN single point with density of states (8 atoms, 400 k-points, 2,592-point k-mesh for the density of states): 38 s on 16 vCPUs (Intel Xeon)."]}}